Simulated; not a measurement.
{"formula": "Ca2Mg(PO4)2·2H2O", "space_group": "P-1", "property": "point defect", "of": {"defect": "O vacancy", "site": ["O", "2i", 0.0686, 0.9497, 0.2779]}, "method": {"name": "r²SCAN supercell at one k-point, searched from several starting structures in PBEsol, corrected for its size, and set against HSE06's band edges", "program": "VASP 6.6.1, with our DFT code for the band edges and the permittivity, and pydefect 0.10.1 for the correction", "known_error": "Seven anion vacancies' levels were 0.6 eV from measured ones on average; formation energies were 0.5 eV off for Schottky and Frenkel pairs, nearly all in halides, and a like calculation of neutral oxygen vacancies was 0.8 eV off."}, "notes": ["Charges from +2 to 0 were calculated, in a supercell of 95 atoms whose images lie 10.1 Å apart. There, at one mean-value k-point, away from Γ, VASP relaxed ten defect structures with PBEsol, and then, with r²SCAN, the best at each charge that the defect held. A relaxation stops, often at its first step in the second functional, once it is predicted to gain under 4 meV more in the first or 8 meV in the second, and that gain is counted. One that runs out of steps may have up to 50 meV left. The size correction (after Kumagai and Oba) uses a static permittivity of 7.0 to 9.0 by axis. Of three sites it is on the one that is lowest at a charge of +2, by 1.79 and 2.01 eV in PBEsol. Its other charges were started only there, and on another site its levels may differ. Of the five sites that O has, only three were calculated.", "The remaining notes are on the crystal's structure and ground state.", "The gap in r²SCAN is typically 20 to 30% too narrow, by our tests."], "caution": "Some of these results are doubtful; see the notes after them.", "values": {"host_band_gap_eV": 7.47, "stable_charges": [2, 0], "further_charges_may_be_stable": true, "transition_levels": [{"charges": "+2/0", "above_valence_band_eV": 2.69, "below_conduction_band_eV": 4.78}], "formation_energy_with_fermi_level_at_valence_band_top_eV": {"+2": -3.32, "0": 2.06}, "formation_energy_with_fermi_level_in_mid_gap_eV": 2.06, "growth_for_these_energies": {"favours_the_defect": "most", "chemical_potentials_from_elements_at_0_K_eV": {"O": -1.87}, "in_equilibrium_with": ["H₂ gas at 1000 K and 1 bar", "solid Ca₅(PO₄)₃(OH) from the Materials Project", "solid Mg₃(PO₄)₂ from the Materials Project", "solid Mg₇(HPO₄)₄(PO₄)₂ from the Materials Project"]}, "opposite_growth": {"chemical_potentials_from_elements_at_0_K_eV": {"O": -1.1}, "in_equilibrium_with": ["O₂ gas at 1000 K and 1 bar"], "adds_to_formation_energy_eV": 0.77}}, "structure": {"cell": {"a": 5.438, "b": 5.718, "c": 6.779, "alpha": 107.44, "beta": 97.22, "gamma": 108.65}, "sites": [["Ca", "2i", 0.3479, 0.6987, 0.2391], ["Mg", "1a", 0, 0, 0], ["H", "2i", 0.0803, 0.1698, 0.6831], ["H", "2i", 0.1457, 0.1231, 0.3974], ["P", "2i", 0.3359, 0.6658, 0.7559], ["O", "2i", 0.0686, 0.9497, 0.2779], ["O", "2i", 0.1063, 0.666, 0.8719], ["O", "2i", 0.2799, 0.3769, 0.6144], ["O", "2i", 0.3655, 0.8425, 0.6244], ["O", "2i", 0.4038, 0.2543, 0.0713]], "relaxed_in": "r²SCAN", "starting_structure": "a measured one from the Crystallography Open Database"}, "ground_state": {"method": "r²SCAN", "program": "our DFT code", "energy_above_hull_meV_per_atom": 0, "magnetic_order": "none"}, "notes_on_the_results": {"notes": ["Aligned by the mean electrostatic potential, HSE06's valence-band top lies 0.83 eV below r²SCAN's, and its conduction-band bottom 0.30 eV above r²SCAN's, whose gap is 6.35 eV with the supercell's settings. Unless it is said below, a deep level stays put while those edges move, so its depth changes by that edge's shift.", "The level (+2/0) takes more than one electron at once (negative U), and there the charge +1 lies 2.28 eV higher.", "At a charge of +2, one H atom nearby moves 1.6 Å away from the site, and then has 1 O at 1.02 Å, while one other H atom moves 1.5 Å away from the site. At a charge of 0, its 2 nearest H (at first 1.00 Å away) move about 0.6 Å inwards.", "No run was made at a negative charge, since the search stops where PBEsol shows no level of the defect's own for more electrons, so such a state isn't ruled out.", "With the Fermi level at the valence-band top, the formation energy is 1.65 eV at a charge of +1. By these runs that charge is never stable.", "H₂ and O₂ are taken as no richer than at 1000 K and 1 bar, and all else is at 0 K. With the Fermi level less than 1.66 eV above the valence-band top its energy is below zero, so it would form until it had pushed the Fermi level back.", "Only the nearest neighbours are listed, so longer bonds may be left out. HSE06 often makes so wide a gap too narrow, by a few tenths of an eV or, in the widest, by over 2 eV, so levels may lie further from one edge or both than is given, and one just inside the true gap may be missed. The edges' error also passes into the formation energies of charged states, and of those with a shallow or localised carrier."]}, "run_times": {"this_property": ["Our DFT code, r²SCAN single point (19 atoms, 60 k-points): 15 s on 4 vCPUs (Intel Xeon).", "Our DFT code, HSE06 single point with band energies (19 atoms, 36 k-points, bands at 1 k-point): 45 s on 16 vCPUs (Intel Xeon).", "Our DFT code, r²SCAN single point with band energies (19 atoms, 120 k-points, bands at 4 k-points): 6 s on 16 vCPUs (Intel Xeon).", "Our DFT code, r²SCAN DFPT Γ-point phonons, permittivity and Born charges with their ground state (19 atoms, 60 k-points, further k-points of its own for the field's response): 32 s on 16 vCPUs (AMD EPYC).", "pydefect, finite-size charge corrections, 8 runs: 2 to 4 s each on 4 vCPUs, summing to 20 s.", "Its runs, timed or not, include those on the perfect crystal, and any on an element, but not those behind its hull of competing phases."]}}